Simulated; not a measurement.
{"material": "amorphous SiO₂/largely crystalline HfO₂ with an oxide layer of 50% La and 50% Lu", "family": "dipole layers between amorphous silica and largely crystalline hafnia", "design": {"dopant": "La", "codopant": "Lu", "share": 50}, "added_cations_1e14_per_cm2": {"La": 3.63, "Lu": 3.63}, "method": "Learned potentials made this structure. NEP89 quenched the two films, and PET-MAD relaxed them, and then, with every mass set to 25 u, melted the middle of the stack at 5000 K, held it at 3200 K for 4.5 ps, cooled it to 1400 K in 9 ps and then to 100 K, and relaxed it. r²SCAN at 500 eV (PAW, Γ point, dipole correction) then relaxed it for up to 12 steps, towards 0.12 eV/Å. Atoms tagged 0 stayed where the potentials put them, and those tagged 2 moved as one body. The undoped stacks' and crystalline oxides' values were calculated beforehand in the DFT code, with the same PAW files. A threshold shift is the vacuum step of a blank, which is the same stack with a layer of HfO₂, less this stack's.", "check_against_measurements": "This method missed its check: for six elements, differences between mean shifts were 0.32 V off, where 0.25 was allowed and predicting no change gives 0.44. That supports a large change's direction, and not its size. The other quantities are unchecked. No measured shift was compared for Lu.", "limits": "There is no silicon channel, gate metal or fixed charge, and the layer was put at the interface by hand. The potentials have no explicit long-range electrostatics. PET-MAD's energies favour large dipoles more than r²SCAN's do, so it probably exaggerates differences between layers. The slab's free faces can set its gap. The melt's height is fixed by an assumed volume for each oxide, which the added thickness mostly repeats.", "note": "This is one small glass. Its step scatters from glass to glass by 0.6 to 1.2 V, depending on the layer, so only the mean of many is a prediction. A state's shares are as the DFT code divides it among the atoms, and another division would give other shares.", "zero_of_the_shifts": "The blank only adds HfO₂ to HfO₂, which should shift nothing, yet its vacuum step lies 0.26 ± 0.05 V from that of the stack with no layer, for an unknown cause. So the zero of these shifts is unsure by about that much, and those from the blank were mostly more negative than the measured ones.", "threshold_shift_of_all_cells_V": {"mean": -0.413, "standard_error": 0.068, "cells": 128, "mean_from_the_stack_with_no_layer": -0.148}, "r2SCAN": {"vacuum_step_hafnia_less_silica_eV": -0.928, "slab_gap_eV": 4.232, "highest_filled_state_shares": {"O": 0.95, "Si": 0.0, "Hf": 0.04, "La": 0.0, "Lu": 0.0}, "lowest_empty_state_shares": {"O": 0.39, "Si": 0.02, "Hf": 0.02, "La": 0.45, "Lu": 0.12}, "threshold_shift_V": 0.154, "largest_force_left_eV_per_angstrom": 0.116, "dopants": {"La": {"effective_coordination_number": 5.03, "oxygen_bond_angstrom": 2.403, "share_of_its_oxygens_on_Si": 0.41, "share_of_its_oxygens_on_Hf": 0.53}, "Lu": {"effective_coordination_number": 4.99, "oxygen_bond_angstrom": 2.209, "share_of_its_oxygens_on_Si": 0.31, "share_of_its_oxygens_on_Hf": 0.62}}, "Si_O_Si_bridges": 44, "oxygens_on_one_Si": 8, "O_O_bonds": 0}, "structure_from_the_learned_potentials": {"cell_angstrom": [10.5, 10.5, 29.0], "elements": "O O O O O O Si O O O O Si O Si O O O O O O Si Si O O O Si O O Si Si O O Si O O O Si Si O O O Si O Si O Si O O O O O Si Si Si O O Si Si O Si O Si O Si O O O Si O O O Si O O O Hf O O O Hf Hf Hf O O O Hf Hf O O O O O O O O O O O Hf O O Hf O Hf O Hf O O Hf Hf O O Hf O O Hf Hf Hf O O O O O Hf Hf Hf O O O O O O Hf O O O Hf Hf O O Hf Hf O O La Lu O O O O Lu Lu O La Lu O O O O O La O La O", "tags": "10001101011011010100010001101011110100110100101110011000110110110010001012112222121121221212222111111221211221212112211222212111121221121112221211111111111111111111", "positions_angstrom": [[10.34, 8.399, 12.085], [0.661, 9.747, 8.029], [6.392, 0.08, 5.764], [7.056, 6.276, 7.654], [9.28, 1.489, 11.716], [6.65, 4.309, 9.522], [3.548, 4.322, 8.276], [0.166, 8.782, 14.832], [1.014, 5.761, 5.406], [1.905, 8.885, 10.254], [3.693, 6.844, 14.537], [2.032, 4.522, 5.705], [4.471, 6.46, 11.944], [7.544, 8.871, 9.465], [0.21, 8.219, 5.911], [8.697, 1.959, 9.256], [8.786, 9.761, 6.754], [3.614, 5.228, 9.657], [6.623, 9.384, 8.179], [3.448, 2.837, 8.924], [7.683, 5.137, 8.585], [3.839, 7.499, 13.057], [4.848, 4.446, 7.307], [6.923, 8.059, 5.829], [3.56, 4.6, 5.054], [9.888, 6.83, 9.232], [5.072, 3.986, 11.555], [0.083, 6.417, 7.818], [1.6, 10.14, 9.296], [8.781, 2.547, 7.779], [6.773, 7.869, 10.421], [2.52, 4.703, 12.12], [1.194, 7.896, 11.307], [8.27, 4.097, 14.585], [0.452, 0.403, 5.651], [1.912, 3.38, 14.43], [10.4, 6.648, 6.208], [6.131, 1.59, 6.332], [0.561, 6.74, 10.364], [8.536, 6.305, 13.286], [1.228, 3.154, 5.256], [1.409, 3.796, 12.962], [7.602, 1.926, 6.891], [0.953, 1.858, 6.217], [9.047, 8.241, 9.114], [5.069, 4.354, 5.7], [8.77, 5.741, 9.626], [4.868, 8.765, 13.253], [6.76, 2.047, 10.982], [2.431, 1.623, 6.827], [10.278, 2.245, 7.272], [0.383, 1.213, 11.718], [8.131, 1.276, 10.592], [3.51, 1.493, 8.019], [5.62, 2.829, 5.38], [5.017, 1.381, 7.485], [8.76, 4.67, 13.154], [6.568, 3.666, 11.02], [8.871, 6.285, 5.721], [3.871, 5.063, 11.284], [0.793, 0.669, 10.25], [7.275, 6.494, 6.063], [7.785, 4.21, 11.93], [10.232, 9.375, 13.369], [2.263, 4.556, 7.317], [8.531, 4.134, 7.647], [7.849, 10.196, 10.415], [10.399, 9.663, 6.584], [6.222, 5.468, 5.308], [3.064, 0.186, 8.828], [2.281, 7.711, 12.507], [7.186, 9.444, 6.644], [2.011, 9.294, 17.923], [4.015, 10.219, 23.934], [7.308, 0.516, 16.193], [9.235, 8.1, 19.768], [9.251, 2.572, 21.933], [7.511, 7.779, 23.889], [7.517, 10.222, 23.937], [5.762, 3.82, 23.517], [5.742, 2.74, 19.889], [7.514, 1.161, 22.412], [9.226, 1.499, 18.356], [3.888, 9.198, 19.746], [4.012, 2.526, 23.884], [0.472, 0.261, 18.464], [4.017, 6.406, 22.411], [9.264, 0.042, 22.123], [0.5, 6.648, 20.167], [4.012, 4.969, 23.942], [4.142, 8.764, 16.443], [2.257, 2.566, 21.932], [0.517, 4.966, 23.946], [9.259, 7.82, 21.931], [5.766, 0.043, 22.12], [2.327, 1.321, 18.308], [9.214, 4.281, 18.249], [5.588, 6.812, 18.295], [2.294, 2.707, 19.824], [7.458, 6.738, 20.28], [9.131, 6.789, 18.26], [5.767, 9.071, 23.509], [5.76, 2.569, 21.929], [3.956, 5.281, 18.556], [7.512, 4.971, 23.946], [9.28, 2.868, 19.837], [7.454, 1.389, 20.268], [0.507, 2.524, 23.887], [9.261, 3.821, 23.521], [5.686, 8.175, 19.778], [5.766, 5.29, 22.127], [4.075, 1.447, 20.256], [7.514, 6.409, 22.417], [3.985, 6.69, 20.271], [3.913, 3.945, 20.038], [2.268, 9.068, 23.509], [0.518, 6.403, 22.414], [7.476, 0.298, 18.445], [0.557, 3.914, 19.985], [2.273, 7.815, 21.925], [7.507, 2.528, 23.889], [4.021, 7.777, 23.882], [9.265, 5.294, 22.134], [2.214, 8.023, 19.781], [4.014, 1.157, 22.409], [0.494, 5.364, 18.463], [2.341, 6.636, 18.268], [0.444, 9.205, 19.892], [0.535, 1.394, 20.231], [0.522, 7.774, 23.881], [7.557, 9.226, 19.842], [2.266, 5.288, 22.124], [9.265, 9.072, 23.514], [5.786, 9.633, 18.142], [8.686, 9.77, 13.663], [0.515, 10.215, 23.94], [7.512, 5.418, 18.733], [3.831, 10.33, 17.929], [7.567, 3.947, 20.169], [2.262, 0.04, 22.12], [0.513, 1.156, 22.414], [2.263, 3.82, 23.517], [4.354, 4.887, 16.537], [5.767, 7.818, 21.925], [6.14, 3.283, 16.324], [2.195, 2.379, 16.254], [6.038, 1.763, 18.144], [0.638, 0.176, 12.968], [7.086, 5.435, 16.64], [5.812, 4.236, 18.478], [9.3, 10.454, 15.782], [5.642, 9.825, 15.388], [9.291, 9.558, 17.77], [8.891, 6.347, 15.658], [5.34, 6.787, 16.121], [0.509, 5.928, 16.47], [0.553, 0.969, 16.421], [10.393, 4.472, 12.939], [1.269, 2.495, 11.995], [6.828, 8.031, 15.215], [7.178, 8.062, 12.595], [2.177, 3.97, 18.027], [1.982, 7.671, 16.007], [4.071, 1.067, 16.214]]}, "structure_after_r2SCAN": {"cell_angstrom": [10.5, 10.5, 29.0], "elements": "O O O O O O Si O O O O Si O Si O O O O O O Si Si O O O Si O O Si Si O O Si O O O Si Si O O O Si O Si O Si O O O O O Si Si Si O O Si Si O Si O Si O Si O O O Si O O O Si O O O Hf O O O Hf Hf Hf O O O Hf Hf O O O O O O O O O O O Hf O O Hf O Hf O Hf O O Hf Hf O O Hf O O Hf Hf Hf O O O O O Hf Hf Hf O O O O O O Hf O O O Hf Hf O O Hf Hf O O La Lu O O O O Lu Lu O La Lu O O O O O La O La O", "tags": "10001101011011010100010001101011110100110100101110011000110110110010001012112222121121221212222111111221211221212112211222212111121221121112221211111111111111111111", "positions_angstrom": [[10.173, 8.563, 11.913], [0.661, 9.747, 8.029], [6.392, 0.08, 5.764], [7.056, 6.276, 7.654], [9.203, 1.542, 11.659], [6.598, 4.312, 9.464], [3.548, 4.322, 8.276], [-0.134, 8.848, 14.678], [1.014, 5.761, 5.406], [1.874, 8.92, 10.248], [3.53, 6.882, 14.362], [2.032, 4.522, 5.705], [4.308, 6.624, 11.811], [7.521, 8.862, 9.456], [0.21, 8.219, 5.911], [8.628, 1.944, 9.238], [8.786, 9.761, 6.754], [3.591, 5.279, 9.599], [6.623, 9.384, 8.179], [3.448, 2.837, 8.924], [7.683, 5.137, 8.585], [3.631, 7.615, 12.936], [4.848, 4.446, 7.307], [6.923, 8.059, 5.829], [3.56, 4.6, 5.054], [9.854, 6.837, 9.212], [5.011, 4.106, 11.542], [0.083, 6.417, 7.818], [1.588, 10.169, 9.284], [8.781, 2.547, 7.779], [6.736, 7.831, 10.358], [2.434, 4.809, 12.021], [1.049, 7.982, 11.258], [8.224, 4.318, 14.445], [0.452, 0.403, 5.651], [1.636, 3.512, 14.265], [10.4, 6.648, 6.208], [6.131, 1.59, 6.332], [0.511, 6.771, 10.348], [8.366, 6.491, 13.078], [1.228, 3.154, 5.256], [1.243, 3.944, 12.779], [7.602, 1.926, 6.891], [0.953, 1.858, 6.217], [9.02, 8.25, 9.084], [5.069, 4.354, 5.7], [8.759, 5.737, 9.624], [4.548, 8.955, 13.116], [6.67, 2.084, 10.975], [2.431, 1.623, 6.827], [10.278, 2.245, 7.272], [0.308, 1.297, 11.628], [8.036, 1.291, 10.574], [3.51, 1.493, 8.019], [5.62, 2.829, 5.38], [5.017, 1.381, 7.485], [8.667, 4.868, 13.001], [6.484, 3.715, 10.97], [8.871, 6.285, 5.721], [3.796, 5.168, 11.223], [0.752, 0.722, 10.182], [7.275, 6.494, 6.063], [7.704, 4.27, 11.842], [10.054, 9.511, 13.219], [2.263, 4.556, 7.317], [8.531, 4.134, 7.647], [7.749, 10.201, 10.422], [10.399, 9.663, 6.584], [6.222, 5.468, 5.308], [3.064, 0.186, 8.828], [2.041, 7.78, 12.524], [7.186, 9.444, 6.644], [1.547, 9.324, 17.664], [3.561, 10.278, 23.683], [6.862, 0.64, 15.93], [8.789, 8.168, 19.532], [8.798, 2.632, 21.682], [7.057, 7.838, 23.638], [7.063, 10.281, 23.686], [5.308, 3.879, 23.266], [5.302, 2.824, 19.649], [7.06, 1.221, 22.16], [8.793, 1.554, 18.104], [3.417, 9.249, 19.512], [3.559, 2.585, 23.633], [0.03, 0.307, 18.234], [3.564, 6.466, 22.16], [8.81, 0.102, 21.872], [0.057, 6.708, 19.931], [3.558, 5.029, 23.691], [3.75, 8.834, 16.24], [1.804, 2.625, 21.68], [0.064, 5.025, 23.695], [8.805, 7.879, 21.68], [5.312, 0.102, 21.868], [1.877, 1.356, 18.082], [8.784, 4.336, 18.023], [5.179, 6.914, 18.096], [1.858, 2.764, 19.582], [7.027, 6.814, 20.044], [8.72, 6.839, 18.034], [5.313, 9.131, 23.258], [5.306, 2.629, 21.677], [3.524, 5.354, 18.339], [7.058, 5.03, 23.695], [8.844, 2.921, 19.588], [7.007, 1.449, 20.021], [0.054, 2.583, 23.636], [8.807, 3.88, 23.27], [5.25, 8.275, 19.56], [5.312, 5.35, 21.876], [3.647, 1.497, 19.983], [7.06, 6.469, 22.165], [3.535, 6.75, 20.031], [3.464, 4.002, 19.81], [1.814, 9.128, 23.258], [0.064, 6.463, 22.163], [7.037, 0.375, 18.216], [0.128, 3.97, 19.748], [1.82, 7.874, 21.673], [7.053, 2.587, 23.638], [3.567, 7.836, 23.631], [8.812, 5.353, 21.883], [1.756, 8.074, 19.541], [3.56, 1.216, 22.158], [0.063, 5.416, 18.244], [1.906, 6.692, 18.038], [-0.004, 9.268, 19.659], [0.084, 1.451, 19.982], [0.069, 7.834, 23.63], [7.121, 9.298, 19.603], [1.812, 5.347, 21.873], [8.811, 9.132, 23.263], [5.323, 9.771, 17.964], [8.504, 9.942, 13.438], [0.062, 10.274, 23.689], [7.092, 5.478, 18.522], [3.355, 10.367, 17.724], [7.138, 4.01, 19.94], [1.808, 0.099, 21.869], [0.059, 1.215, 22.163], [1.81, 3.879, 23.266], [3.958, 5.002, 16.333], [5.313, 7.878, 21.673], [5.722, 3.375, 16.104], [1.782, 2.432, 16.056], [5.679, 1.912, 17.885], [0.556, 0.266, 12.884], [6.7, 5.516, 16.42], [5.372, 4.354, 18.293], [8.863, 10.537, 15.579], [5.152, 9.992, 15.157], [8.832, 9.609, 17.541], [8.549, 6.499, 15.51], [5.042, 6.898, 15.95], [0.131, 5.982, 16.261], [0.119, 1.051, 16.186], [10.279, 4.685, 12.697], [1.141, 2.628, 11.831], [6.495, 8.205, 15.024], [6.936, 8.251, 12.52], [1.763, 4.019, 17.799], [1.658, 7.641, 15.756], [3.646, 1.12, 15.998]]}, "run_times": ["melt and quench of 2 cells with the learned potential PET-MAD, 64 runs (164 atoms): 2,017 to 5,329 s each on 4 vCPUs (AMD EPYC, Intel Xeon).", "r²SCAN relaxation, 128 runs (164 atoms): 129 to 757 s each on 16 vCPUs (AMD EPYC, Intel Xeon).", "HSE06 single point, 4 runs (164 atoms): 446 to 732 s each on 16 vCPUs (AMD EPYC, Intel Xeon)."]}